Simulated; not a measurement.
{"formula": "KFeCl4", "space_group": "Pnna", "property": "Bader charges", "method": {"name": "r²SCAN+U+rVV10 (U = 2.5 eV on Fe), with Bader's analysis of the density", "program": "our DFT code", "known_error": "In our tests on over 100 crystals, our DFT code's and VASP's mean charges of an element differed by 0.01 e in the median, and by about 0.3 e at most, in perchlorates, where our DFT code's match a calculation with all the electrons."}, "notes": ["A Bader charge is not an oxidation state: in a salt it's usually smaller, and in an alloy it also counts how the atoms share the space.", "Our own script averages the atoms' charges, and gives any maximum of the density on a bond between two like atoms of a non-metal or metalloid to those atoms.", "The remaining notes are on the crystal's structure and ground state.", "In our tests on five chlorides and bromides, the gap in r²SCAN with a U was up to 1.5 eV too narrow.", "r²SCAN+U+rVV10 can choose the wrong magnetic order, or give one to a crystal that really has none."], "structure": {"cell": {"a": 7.296, "b": 9.642, "c": 9.531}, "sites": [["K", "4d", 0.1787, 0.25, 0.25], ["Fe", "4c", 0.25, 0, 0.6838], ["Cl", "8e", 0.0086, 0.0455, 0.8165], ["Cl", "8e", 0.1675, 0.679, 0.9468]], "relaxed_in": "r²SCAN+U+rVV10 (U = 2.5 eV on Fe)", "starting_structure": "a calculated one from the Materials Project"}, "values": {"mean_charges_e": {"K": 0.87, "Fe": 1.62, "Cl": -0.62}, "mean_basin_volumes_Å3": {"K": 20.7, "Fe": 11.0, "Cl": 33.7}}, "ground_state": {"method": "r²SCAN+U+rVV10", "program": "our DFT code", "energy_above_hull_meV_per_atom": 0, "magnetic_order": "antiferromagnetic"}, "notes_on_the_results": {"notes": ["The remaining notes are on the crystal's structure and ground state.", "The crystal's relaxation began in space group P2_1 with 24 atoms in the primitive cell, and ended within 0.03 Å of the higher symmetry of space group Pnna."]}, "run_times": {"this_property": ["Our DFT code, r²SCAN+U+rVV10 single point with Bader charges (24 atoms, 54 k-points, spin-polarised): 95 s on 16 vCPUs (AMD EPYC)."]}}